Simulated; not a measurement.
{"formula": "K2PaF7", "space_group": "C2/c", "property": "lattice thermal conductivity", "of": {"temperature_K": 300}, "method": {"name": "the phonons' Boltzmann equation by relaxation times, with three-phonon and isotope scattering, and wave-like tunnelling between branches, on forces from r²SCAN", "program": "The DFT code and phono3py 4.13, with our own scripts for the force constants", "known_error": "In our tests near 300 K, some in PBEsol, crystals that were too anharmonic for this method or had imaginary modes came out at 0.3 to 4 times the measured value."}, "notes": ["An element's sites are numbered in the order in which the structure lists them.", "Pa is taken as one isotope, and the defects that radioactive decay leaves in a real crystal, which lower its conductivity, are left out.", "Wavevectors q are in the reciprocal axes of the conventional cell.", "The vibrations are calculated without spin–orbit coupling, which can shift them with such heavy atoms.", "The remaining notes are on the crystal's structure and ground state.", "Few compounds of Pa have been made, so a missing competing phase is likelier than usual.", "Where empty 5f levels set the gap, that in r²SCAN can be far narrower than a hybrid functional's, and we haven't tested it against measurement.", "With spin–orbit coupling a gap in r²SCAN is usually too narrow, so it needn't be nearer the real one than the gap without."], "caution": "Some of these results are doubtful; see the notes after them.", "values": {"conductivity_W_per_m_K": null}, "structure": {"cell": {"a": 13.697, "b": 6.71, "c": 8.14, "beta": 125.32}, "sites": [["K", "8f", 0.1758, 0.008, 0.2479], ["Pa", "4e", 0, 0.5243, 0.25], ["F", "4e", 0, 0.8516, 0.25], ["F", "8f", 0.0766, 0.3647, 0.068], ["F", "8f", 0.1142, 0.2768, 0.4342], ["F", "8f", 0.1783, 0.3828, 0.8539]], "relaxed_in": "r²SCAN", "starting_structure": "a measured one from the Crystallography Open Database"}, "ground_state": {"method": "r²SCAN", "program": "dft", "energy_above_hull_meV_per_atom": 0, "magnetic_order": "none"}, "notes_on_the_results": {"notes": ["The conductivity isn't settled, since the fitted force constants give imaginary phonons, among them one of 8i cm⁻¹ at q = (0, 5/9, 0) (in the Brillouin zone of C2/c), with 44% of its kinetic energy on F (14% on F2 and 13% on F1), 34% on Pa and 22% on K, which may be the fit's error or a real instability.", "With the imaginary modes simply left out, phono3py gives 0.96 W/(m K) at 300 K, as a mean over directions, with principal values from 0.71 to 1.3. That is by relaxation times and tunnelling, and without four-phonon scattering. It may be far off, and counts as no value. In our test in DFT, five real crystals with modes of up to 110i cm⁻¹ came out at 0.3 to 1.9 times their measured conductivities.", "A separate calculation of its harmonic spectrum, by frozen waves, found no imaginary mode at its own wavevectors."]}, "run_times": {"this_property": ["Drawing of randomly displaced supercells: 2 s on 4 vCPUs (AMD EPYC).", "r²SCAN single point, 58 runs: from 8 s (100 atoms, 2 k-points) to 28 s (100 atoms, 2×2×2 k-mesh) on 16 vCPUs (AMD EPYC), summing to 13 min.", "r²SCAN single point, 16 runs: from 17 s to 21 s (both of those: 60 atoms, 4 k-points) on 4 vCPUs (AMD EPYC), summing to 5.0 min.", "r²SCAN DFPT permittivity and Born charges with their ground state (20 atoms, 36 k-points): 2.4 min on 16 vCPUs (AMD EPYC).", "phono3py, harmonic phonons, after a fit of force constants to given forces (20 atoms, 378 q-points): 98 s on 16 vCPUs (Intel Xeon).", "phono3py, phonon Boltzmann transport by relaxation times with three-phonon scattering, after a fit of force constants to given forces (20 atoms, 378 q-points): 4.0 min on 16 vCPUs (Intel Xeon).", "Together these used 6.0 vCPU-hours."]}}